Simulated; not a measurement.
{"formula": "PbFeO4", "space_group": "P2/c", "property": "magnetic ground state among collinear orders", "method": {"name": "r²SCAN+U (U = 2.5 eV on Fe)", "program": "dft", "known_error": "On oxides and halides with a U in our tests, it told rightly whether a magnet has a net moment or is an antiferromagnet in 158 of 184, missed measured ordered moments by 0.3 μB on average, and gave an order to 10 of 11 that really have none. Its competing phases and elements may have used any of our builds. Put on one zero, their energies agreed within 0.13 meV per atom in nine of ten, but about one magnetic run in fifty ended in another state."}, "notes": ["The moments are spins alone, and a site's is that within a sphere whose radius is about 0.4 of its atom's shortest bond.", "A label such as O2 counts that element's sites, in the structure's order.", "The values with spin–orbit coupling rest on a further run, with no atom moved and the spins started along c. All the others leave it out.", "In our tests on oxides, the gap in r²SCAN with a U missed measured ones by 0.5 eV on average, and was about as often too wide as too narrow."], "caution": "Some of these results are doubtful; see the notes after them.", "values": {"magnetic_order": "antiferromagnetic", "kind_of_order_is_decided_in_this_method": true, "net_moment_μB_per_formula_unit": 0.0, "site_moments_μB": {"Fe": [3.3, -3.3], "O2": [0.09, -0.09, 0.02, -0.02]}, "with_spin_orbit": {"sizes_of_spin_moments_μB": {"Fe": 3.3}}, "without_it_on_the_same_k_points": {"sizes_of_spin_moments_μB": {"Fe": 3.3}}, "list_of_orders": [{"order": "the ground state's order (spins opposed in half of the Fe–Fe pairs at 3.14 Å, half at 4.67 Å, all at 4.77 Å and all at 5.58 Å)", "energy_meV_per_magnetic_atom": -22}, {"order": "spins opposed in none of the Fe–Fe pairs at 3.14 Å, all at 4.67 Å, all at 4.77 Å and all at 5.58 Å", "energy_meV_per_magnetic_atom": -22}, {"order": "spins opposed in half of the Fe–Fe pairs at 3.14 Å, half at 4.67 Å, all at 4.77 Å and none at 5.58 Å", "energy_meV_per_magnetic_atom": -20}, {"order": "spins opposed in half of the Fe–Fe pairs at 3.14 Å, half at 4.67 Å, none at 4.77 Å and all at 5.58 Å", "energy_meV_per_magnetic_atom": -10.2}, {"order": "spins opposed in all of the Fe–Fe pairs at 3.14 Å, all at 4.67 Å, all at 4.77 Å and none at 5.58 Å", "energy_meV_per_magnetic_atom": -4.7}, {"order": "parallel spins", "energy_meV_per_magnetic_atom": 0}]}, "structure": {"cell": {"a": 4.767, "b": 5.547, "c": 5.28, "beta": 97.31}, "sites": [["Pb", "2e", 0, 0.1993, 0.25], ["Fe", "2f", 0.5, 0.6533, 0.25], ["O", "4g", 0.2493, 0.1151, 0.6063], ["O", "4g", 0.2832, 0.4159, 0.06]], "relaxed_in": "r²SCAN+U (U = 2.5 eV on Fe)", "starting_structure": "a calculated one, made by putting other elements into a structure from the Materials Project or the Crystallography Open Database and relaxing it with the learned potential PET-OMat"}, "ground_state": {"method": "r²SCAN+U", "program": "dft", "energy_above_hull_meV_per_atom": 117}, "notes_on_the_results": {"notes": ["By their coarse meshes of k-points, the list's energies can be several meV off.", "Spins are opposed in half of the Fe–Fe pairs at 3.14 Å. The spins form alternating (111) layers, 2.8 Å apart.", "This is the lowest state found from 13 collinear starts. The list's distances and energies, per Fe, are from rougher runs with fewer k-points, on the structure relaxed from parallel spins. With the two compared states relaxed and with the full k-points, this state lies 30 meV per Fe below parallel spins. The list leaves out further states, from −8.5 up. In the list, the state at 0 is a metal.", "In its magnetic order, a distortion strains the crystal by up to 0.4% and shifts atoms by up to 0.01 Å, which is averaged out in the structure that is given.", "The electrons with a U may settle in several states, and this is the lowest that a search found in this cell."]}}